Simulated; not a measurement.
{"formula": "ZrRhIrPt", "space_group": "Pmmm", "property": "orbital make-up of the electronic states", "method": {"name": "r²SCAN, with Löwdin's projections of the states", "program": "our DFT code", "known_error": "In our tests on 61 crystals, our DFT code and VASP agreed within 0.05 eV on a centre and 1 point on a share nine times in ten, but another choice of orbitals often changes a share by 10 to 60% of itself, and typically moves a centre by 0.1 eV, or by 0.3 for an early metal's d and 0.7 for a metal's p."}, "notes": ["Our DFT code projects the states on free atoms' orbitals, made orthogonal by Löwdin's method, and our own script averages over energy, so counts and shares are approximate.", "A shell's centre is the mean energy of the middle 80% of its filled states, over all its element's atoms, and its marks are the means around their 10% and 90% points. Its count includes its share of the bonds, so a formally empty shell has one too.", "Energies are from the Fermi level, and states are counted down to −12 eV, or −17 for Zr 4d. A shell may have gaps between its marks, so its centre is a mean and needn't be a level. Weight in a distant band can pull a mark far out, and the centre too.", "Densities of states are of both spins, and are converged to about 5%, except beside narrow peaks and in dips. Those at the Fermi level are averaged over about 0.1 eV, so beside a steep edge they take in its tail.", "The rest of the states lies in shells that aren't named, such as most elements' outer s, or in no orbital, as between the atoms. Most metals' empty p shells aren't projected on, so their neighbours' counts and shares take in part of that weight.", "These states are calculated without spin–orbit coupling, which would split Ir 5d and Pt 5d."], "values": {"filled_shells": {"Zr 4d": {"electrons_per_atom": 3.0, "centre_eV": -3.28, "lower_mark_eV": -5.8, "upper_mark_eV": -0.7}, "Rh 4d": {"electrons_per_atom": 8.2, "centre_eV": -2.73, "lower_mark_eV": -5.2, "upper_mark_eV": -0.9}, "Ir 5d": {"electrons_per_atom": 7.9, "centre_eV": -2.89, "lower_mark_eV": -5.3, "upper_mark_eV": -0.9}, "Pt 5d": {"electrons_per_atom": 8.8, "centre_eV": -3.94, "lower_mark_eV": -5.6, "upper_mark_eV": -1.5}}, "states_at_the_fermi_level_per_eV_per_atom": 0.5, "mean_states_per_eV_per_atom_in_ranges_from_the_fermi_level": {"−1.5 to 0 eV": 0.92, "−0.3 to 0 eV": 0.54, "0 to 0.3 eV": 0.57, "0 to 1.5 eV": 0.33}, "shares_at_the_fermi_level_percent": {"Rh 4d": 31, "Ir 5d": 30, "Pt 5d": 17, "Zr 4d": 10, "the rest": 13}, "states_at_the_fermi_level_per_eV_per_atom_of_its_element": {"Zr 4d": 0.2, "Rh 4d": 0.62, "Ir 5d": 0.6, "Pt 5d": 0.34}}, "structure": {"cell": {"a": 3.902, "b": 3.989, "c": 4}, "sites": [["Zr", "1a", 0, 0, 0], ["Rh", "1d", 0.5, 0, 0.5], ["Ir", "1f", 0.5, 0.5, 0], ["Pt", "1g", 0, 0.5, 0.5]], "relaxed_in": "r²SCAN", "starting_structure": "a calculated one from the Alexandria database"}, "ground_state": {"method": "r²SCAN", "program": "our DFT code", "energy_above_hull_meV_per_atom": 12, "magnetic_order": "none"}, "notes_on_the_results": {"notes": ["Within 1.5 eV of the Fermi level the density of states, per eV and atom and averaged over about 0.1 eV, is highest (1.45) at the lower end of that range. Within 1.5 eV of the Fermi level it is lowest (0.044) at +1.30 eV."]}, "run_times": {"this_property": ["Our DFT code, r²SCAN single point with density of states (4 atoms, 9×9×9 k-mesh, 4,624-point k-mesh for the density of states): 30 s on 4 vCPUs (AMD EPYC)."]}}